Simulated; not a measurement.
{"formula": "Nb5Ga3", "space_group": "I4/mcm", "property": "a structure, formation energy and energy above competing phases from up to four learned potentials", "method": {"name": "a look by learned potentials, starting from the crystal as relaxed in r²SCAN", "program": "UPET 0.3.1; MACE 0.3.16; ASE 3.30", "run_in": "the learned potential PET-MAD", "as_run": ["Learned potentials relaxed the crystal again, with its symmetry kept, so the structure and all values here come from their relaxations and not from DFT's. They give no moments and no gap. This is PET-MAD's structure."], "in_general": "Up to four learned potentials, and not DFT, relax the crystal, its elements and its likeliest competing phases: PET-MAD 1.6 and PET-OMATPES, which learned r²SCAN, and PET-OMat and MACE-MPA-0, which learned PBE. The first that suits it gives the values. None has dispersion or tells magnetic orders apart. For nine in ten dense, nonmagnetic crystals, volume was within 1% of r²SCAN's, and energy above competing phases within 25 meV per atom. ASE relaxes each structure, and our own scripts compare their energies. A gas is taken as a solid, with a fixed correction to r²SCAN's gas in the potentials that learned that functional."}, "notes": ["potential | learned from | space group | volume (Å³ per atom) | formation energy (eV per atom) | height above the lowest mixture (meV per atom) | height above the formula's lowest other listed structure (meV per atom)", "Fixed settings of the potentials' relaxations of a crystal and its competing phases, unless a run says otherwise: BFGS moves the atoms and the cell together, in steps of up to 0.15 Å, until the forces are under 0.003 eV/Å or ten energies in a row lie within 0.04 meV per atom. It stops after 300 steps, or fewer in a cell of over 20 atoms, and has then settled only if its energy moved by under 2 meV per atom in the last fifth of those steps."], "caution": "Some of these results are doubtful; see the notes after them.", "structure": {"cell": {"a": 10.319, "c": 5.053}, "sites": [["Nb", "4b", 0, 0.5, 0.25], ["Nb", "16k", 0.0759, 0.2207, 0], ["Ga", "4a", 0, 0, 0.25], ["Ga", "8h", 0.1652, 0.6652, 0]], "relaxed_in": "r²SCAN", "starting_structure": "a calculated one from the Alexandria database"}, "values": {"volume_in_a_learned_potential_at_its_own_relaxed_structure_in_Å³_per_atom": 16.84, "formation_energy_in_a_learned_potential_at_its_own_relaxed_structures_in_eV_per_atom": -0.412, "energy_above_competing_phases_in_a_learned_potential_at_its_own_relaxed_structures_in_meV_per_atom": 13}, "notes_on_the_results": {"notes": ["Learned potentials relaxed the crystal again, with its symmetry kept, so the structure and all values here come from their relaxations and not from DFT's. They give no moments and no gap. This is PET-MAD's structure.", "Relaxed Nb₅Ga₃: space group I4/mcm, 16 atoms in the primitive cell, 16.84 Å³ per atom, 8.30 g/cm³", "{\"group\": \"I4/mcm\", \"cell\": {\"a\": 10.329, \"c\": 5.052}, \"sites\": [[\"Nb\", \"4b\", 0, 0.5, 0.25], [\"Nb\", \"16k\", 0.0754, 0.2206, 0], [\"Ga\", \"4a\", 0, 0, 0.25], [\"Ga\", \"8h\", 0.1653, 0.6653, 0]]}", "Neighbours: Nb1 has 10 Nb (2 at 2.53 and 8 at 3.25 Å) and 4 Ga at 2.72 Å. Nb2 has 6 Ga at 2.72 to 2.94 Å and 9 Nb at 2.97 to 3.41 Å. Ga1 has 2 Ga at 2.53 Å and 8 Nb at 2.72 Å. Ga2 has 10 Nb at 2.72 to 2.94 Å.", "PET-MAD | r²SCAN | I4/mcm | 16.84 | −0.412 | 13 | 8", "PET-OMATPES | r²SCAN | I4/mcm | 16.98 | −0.406 | 9 | −1", "PET-OMat | PBE | I4/mcm | 17.16 | −0.323 | 15 | 8", "MACE-MPA-0 | PBE | I4/mcm | 16.97 | −0.361 | −34 | −24", "Each potential's energies are on its own scale. It relaxed the elements too, and the listed phases that were likeliest to compete: 4 compounds of other formulas and one other structure of this formula. In PET-MAD the energy above these competing phases is 13 meV per atom, which is the height above the mixture.", "In PET-MAD, PET-OMATPES and PET-OMat, the lowest mixture is 94% Nb₃Ga₂ (from the Materials Project, space group P4/mbm) and 6% elemental Nb (space group Im-3m), by atoms. In MACE-MPA-0, it is 62% Nb₃Ga₂ (from the Materials Project, space group P4/mbm) and 38% Nb₂Ga (structure by analogy, space group P4_2/mnm), by atoms. In each potential, the formula's lowest other listed structure is Nb₅Ga₃ (structure by analogy, space group I4/mcm).", "The two that learned PBE differ by over 40 meV per atom in a height, although their atoms are arranged alike, so at least one of them is far off here.", "Relaxing the crystal took 9 steps in PET-MAD, 10 steps in PET-OMATPES (from PET-MAD's result), 11 steps in PET-OMat and 9 steps in MACE-MPA-0."]}, "run_times": {"this_calculation": ["The learned potentials MACE-MPA-0, PET-MAD, PET-OMat and PET-OMATPES, relaxation in each, 10 runs: from 16 s to 28 s (both of those: 16 atoms) on 4 vCPUs, summing to 3.8 min."]}}